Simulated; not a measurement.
{"formula": "AgTaS3", "space_group": "Cmcm", "property": "relaxed structure and formation energy", "method": {"name": "r²SCAN", "program": "dft", "known_error": "On compounds other than oxides and halides in our tests, it missed measured formation enthalpies by 0.06 eV per atom and volumes by 1.6% on average. Its competing phases and elements may have used one too. Put on one zero, their energies agreed within 0.13 meV per atom in nine of ten, but about one magnetic run in fifty ended in another state."}, "notes": ["A learned potential took the relaxation's first steps, and DFT finished it. No distortion of lower symmetry was looked for, except any that an order of spins or orbitals brings, so the crystal may be unstable against one.", "The values with spin–orbit coupling rest on a further run, with no atom moved. All the others leave it out.", "The hull is built from a list of measured and predicted phases of these elements, in the same method. Most of those were relaxed by a learned potential and then loosely by DFT, which in a few left the potential's cell as it was.", "In our tests the cohesive energies of 22 transition metals missed by 0.4 eV per atom on average, and a compound carries its elements' errors in proportion.", "A label such as S1 counts that element's sites, in the structure's order.", "The formation energy is relative to fcc Ag, bcc Ta and orthorhombic S₈.", "A real form can lie above another if it is made at high pressure or temperature. DFT can also misrank two forms, as r²SCAN puts rutile above anatase, and hcp Co above bcc.", "r²SCAN puts Cu's and Ag's filled d levels too high, so such a compound's gap is typically 0.6 to 1.1 eV too narrow, and can close."], "caution": "Some of these results are doubtful; see the notes after them.", "values": {"formation_energy_eV_per_atom": -0.799, "energy_above_hull_meV_per_atom": 11, "cohesive_energy_eV_per_atom": 4.74, "band_gap_eV": 0.0, "states_at_fermi_level_per_eV_per_atom": 0.012, "unenhanced_sommerfeld_coefficient_mJ_per_K2_per_mol_of_atoms": 0.03, "density_g_per_cm3": 6.86, "volume_Å3_per_atom": 18.63, "magnetic_order": "none", "formation_energy_with_spin_orbit_eV_per_atom": -0.794, "band_gap_with_spin_orbit_eV": 0.0, "states_at_fermi_level_with_spin_orbit_per_eV_per_atom": 0.011, "dimensions_of_bonding": 3, "is_polar": false, "nearest_neighbours_Å": {"Ag–S": 2.44, "Ta–S": 2.53}, "neighbours": {"Ag": "6 S (2 at 2.44 and 4 at 3.03 Å, the nearest two 180° apart)", "Ta": "8 S (4 at 2.53, 2 at 2.54 and 2 at 2.65 Å)", "S1": "2 Ag at 2.44 Å and 2 Ta at 2.54 Å", "S2": "3 Ta (2 at 2.53 and 1 at 2.65 Å), 1 S at 2.79 Å and 2 Ag at 3.03 Å"}, "shortest_distances_of_other_pairs_Å": {"Ag–Ag": 3.39, "Ta–Ta": 3.39}, "lowest_mixture_of_other_formulas": [{"formula": "Ag3TaS4", "space_group": "P-43m", "share_of_atoms": 0.492, "formation_energy_eV_per_atom": -0.575, "structure_is_by_analogy": true}, {"formula": "TaS3", "space_group": "C2/m", "share_of_atoms": 0.308, "formation_energy_eV_per_atom": -0.946}, {"formula": "AgTa4S8", "space_group": "P6_3/mmc", "share_of_atoms": 0.2, "formation_energy_eV_per_atom": -1.124, "structure_is_by_analogy": true}], "energy_above_that_mixture_meV_per_atom": 0}, "measured": ["Measured at an unlisted temperature: a = 3.376 Å, b = 14.061 Å and c = 7.749 Å (Marsh, Journal of Solid State Chemistry, 1993; COD 1509528). The relaxed volume is 1.3% larger. In the measured cell, the relaxed fractional coordinates put every atom within 0.05 Å of its measured place.", "Measured on AgTaS3 (phase not stated): density 6.82 g/cm³ (orthorhombic, layered).", "Measured: volume 18.39 Å³/atom (diffraction)."], "structure": {"cell": {"a": 3.387, "b": 14.139, "c": 7.781}, "sites": [["Ag", "4a", 0, 0, 0], ["Ta", "4c", 0, 0.2627, 0.25], ["S", "4c", 0, 0.8962, 0.25], ["S", "8f", 0, 0.3266, 0.5707]], "relaxed_in": "r²SCAN", "before_relaxation": {"source": "a measured one from the Crystallography Open Database", "space_group": "Cmcm", "cell": {"a": 3.376, "b": 14.061, "c": 7.749}, "sites": [["Ag", "4a", 0, 0, 0], ["Ta", "4c", 0, 0.2621, 0.25], ["S", "4c", 0, 0.893, 0.25], ["S", "8f", 0, 0.328, 0.575]]}}, "notes_on_the_results": {"notes": ["The states at the Fermi level are averaged over about 0.1 eV. The mesh of k-points doesn't resolve so few, so they and the Sommerfeld coefficient are only rough.", "Through its 6 S, Ag shares edges with 2 Ag and 6 Ta, and corners with 2 Ag (Ag–S–Ag 106°) and 4 Ta. Through its 8 S, Ta shares faces with 2 Ta, edges with 6 Ag and 4 Ta, and corners with 4 Ag.", "The crystal lies 11 meV per atom above another structure of this formula, one from our own calculations in space group P-1. That structure has a formation energy of −0.811 eV per atom and 21.6 Å³ per atom, and is listed with 10 atoms in its primitive cell. On its own mesh of k-points, that structure's gap is 0.9 eV in r²SCAN (a full calculation, which looks between those k-points, may find it up to 1 eV narrower, or closed).", "The relaxed crystal is itself among the listed phases, one from the Materials Project, and the Materials Project or the COD lists a sample in its space group.", "No lower state came from starting with parallel spins.", "Any gap is under 0.05 eV, as the valence and conduction bands touch or nearly do.", "With spin–orbit coupling any gap is at most 0.02 eV."]}, "run_times": {"relaxation_and_ground_state": ["r²SCAN single point, 5 runs (10 atoms): from 7 s (192 k-points, light settings) to 16 s (540 k-points) on 4 vCPUs (AMD EPYC), summing to 58 s.", "r²SCAN relaxation (10 atoms, 240 k-points, 5 steps): 8 s on 16 vCPUs (AMD EPYC).", "r²SCAN single point with band energies, 2 runs (10 atoms, 270 k-points): 10 s (bands at 208 k-points) and 18 s (bands at 701 k-points) on 16 vCPUs (AMD EPYC).", "r²SCAN single point with band energies (10 atoms, 270 k-points, bands at 8 k-points): 12 s on 4 vCPUs (AMD EPYC).", "r²SCAN single point with density of states (10 atoms, 108 k-points, 864-point k-mesh for the density of states): 6 s on 16 vCPUs (AMD EPYC).", "r²SCAN+SOC single point with density of states (10 atoms, 108 k-points, 864-point k-mesh for the density of states): 64 s on 16 vCPUs (AMD EPYC).", "r²SCAN+SOC single point with band energies (10 atoms, 108 k-points, bands at 10 k-points): 8 s on 16 vCPUs (AMD EPYC).", "Together these used 35 vCPU-minutes."]}}